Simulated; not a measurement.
{"formula": "Cu2ZnSiSe2S2", "space_group": "Fmm2", "property": "effective masses", "method": {"name": "r²SCAN without spin–orbit coupling or phonons, as the bare bands' conductivity masses, averaged over each edge's carriers at 300 K", "program": "The DFT code and BoltzTraP2 26.3.1", "known_error": "In our tests against HSE06 with spin–orbit coupling, r²SCAN's mean masses were 8% off for the electrons of 12 semiconductors and 13% off for the holes of nine, which were mostly too light."}, "notes": ["A carrier's mass is the harmonic mean over directions.", "The distance to the next band is the least at one k-point, among the states within 0.1 eV of the edge.", "The remaining notes are on the crystal's structure and ground state.", "r²SCAN puts Cu's and Ag's filled d levels too high, so such a compound's gap is typically 0.6 to 1.1 eV too narrow, and can close."], "values": {"electron_mass_mₑ": 0.2, "electron_masses_by_direction_mₑ": {"along b": 0.19, "along a": 0.2, "along c": 0.24}, "electron_density_of_states_mass_mₑ": 0.2, "effective_density_of_conduction_states_at_300_K_per_cm3": 2.2e+18, "conduction_bottom_at": "Γ", "distance_to_the_next_conduction_band_eV": 0.77, "hole_mass_mₑ": 0.77, "hole_masses_by_direction_mₑ": {"along a": 0.41, "along c": 0.97, "along b": 2.3}, "hole_density_of_states_mass_mₑ": 1.3, "effective_density_of_valence_states_at_300_K_per_cm3": 3.8e+19, "valence_top_at": "Γ", "distance_to_the_next_valence_band_eV": 0.01}, "structure": {"cell": {"a": 7.534, "b": 7.653, "c": 10.79}, "sites": [["Cu", "8b", 0.25, 0.25, 0], ["Zn", "4a", 0, 0, 0.23], ["Si", "4a", 0, 0, 0.7315], ["Se", "8c", 0, 0.2376, 0.8604], ["S", "8d", 0.232, 0, 0.6123]], "relaxed_in": "r²SCAN", "starting_structure": "a calculated one from the Open Quantum Materials Database"}, "ground_state": {"method": "r²SCAN", "program": "dft", "energy_above_hull_meV_per_atom": 14, "magnetic_order": "none"}, "run_times": {"this_property": ["r²SCAN single point with band energies, 2 runs (8 atoms, 75 k-points): 15 s (bands at 48 k-points) and 29 s (bands at 79 k-points) on 4 vCPUs.", "r²SCAN single point with band energies, 4 runs (8 atoms, 75 k-points): from 11 s (bands at 283 k-points) to 13 s (bands at 320 k-points) on 16 vCPUs (AMD EPYC), summing to 46 s.", "BoltzTraP2, band interpolation and Boltzmann transport (8 atoms, 4 bands, 636 irreducible k-points): 31 s on 4 vCPUs (AMD EPYC).", "Together these used 17 vCPU-minutes."]}}